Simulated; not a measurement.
{"formula": "Mn2NiN", "space_group": "P6_3/mmc", "property": "relaxed structure and formation energy", "method": {"name": "r²SCAN", "program": "dft", "known_error": "On magnetic metals in our tests, it missed measured formation enthalpies by 0.08 eV per atom and volumes by 2% on average. Its competing phases and elements may have used any of our builds. Put on one zero, their energies agreed within 0.13 meV per atom in nine of ten, but about one magnetic run in fifty ended in another state."}, "notes": ["A learned potential took the relaxation's first steps, and DFT finished it. No distortion of lower symmetry was looked for, except any that an order of spins or orbitals brings, so the crystal may be unstable against one.", "The hull is built from a list of measured and predicted phases of these elements, in the same method. Most of those were relaxed by a learned potential and then loosely by DFT, which in a few left the potential's cell as it was.", "In our tests the cohesive energies of 22 transition metals missed by 0.4 eV per atom on average, and a compound carries its elements' errors in proportion.", "The states at the Fermi level are averaged over about 0.1 eV.", "Our list of phases has no other structure of this formula, so none was compared.", "r²SCAN can give a metal moments that are too large, or that the real one lacks, and can choose the wrong order.", "r²SCAN's large moments on Mn made several metals' volumes over 5% too large in our tests."], "structure": {"cell": {"a": 2.82, "c": 12.559}, "sites": [["Mn", "4f", "1/3", "2/3", 0.5957], ["Ni", "2c", "1/3", "2/3", 0.25], ["N", "2a", 0, 0, 0]], "relaxed_in": "r²SCAN", "before_relaxation": {"source": "a calculated one from the Open Quantum Materials Database", "space_group": "P6_3/mmc", "cell": {"a": 2.779, "c": 12.398}, "sites": [["Mn", "4f", "1/3", "2/3", 0.5914], ["Ni", "2c", "1/3", "2/3", 0.25], ["N", "2a", 0, 0, 0]]}}, "values": {"formation_energy_eV_per_atom": -0.326, "energy_above_hull_meV_per_atom": 127, "cohesive_energy_eV_per_atom": 4.3, "band_gap_eV": 0.0, "states_at_fermi_level_per_eV_per_atom": 0.49, "unenhanced_sommerfeld_coefficient_mJ_per_K2_per_mol_of_atoms": 1.16, "density_g_per_cm3": 7.01, "volume_Å3_per_atom": 10.81, "magnetic_order": "antiferromagnetic", "kind_of_order_is_decided_in_this_method": true, "net_moment_μB_per_formula_unit": 0.0, "dimensions_of_bonding": 3, "is_polar": false, "nearest_neighbours_Å": {"Mn–N": 2.02, "Mn–Ni": 2.53}, "neighbours": {"Mn": "3 N at 2.02 Å, 3 Ni at 2.53 Å and 9 Mn (6 at 2.82 and 3 at 2.90 Å)", "Ni": "6 Mn at 2.53 Å and 6 Ni at 2.82 Å [anticuboctahedron]", "N": "6 Mn at 2.02 Å [NMn₆ octahedron]"}, "lowest_mixture_of_other_formulas": [{"formula": "Mn3N2", "space_group": "I4/mmm", "share_of_atoms": 0.625, "formation_energy_eV_per_atom": -0.585, "structure_is_from": "the Materials Project"}, {"formula": "MnNi3", "space_group": "Pm-3m", "share_of_atoms": 0.25, "formation_energy_eV_per_atom": -0.203, "structure_is_from": "the Materials Project"}, {"formula": "MnNi", "space_group": "Pm-3m", "share_of_atoms": 0.125, "formation_energy_eV_per_atom": -0.292, "structure_is_from": "the Materials Project"}], "energy_above_that_mixture_meV_per_atom": 127}, "notes_on_the_results": {"notes": ["Through its 3 N, Mn shares edges with 3 Mn, and corners with 9 Mn (Mn–N–Mn 88 to 180°). That count leaves out Ni.", "The formation energy is relative to antiferromagnetic δ-Mn (lower in r²SCAN than its usual form), ferromagnetic fcc Ni and N₂ molecules.", "In its magnetic order, a distortion strains the crystal by up to 0.5% and shifts atoms by up to 0.06 Å, which is averaged out in the structure that is given. Before that averaging, Mn has 3 N (1 at 2.00 and 2 at 2.03 Å)."]}, "run_times": {"relaxation_and_ground_state": ["The learned potential PET-OMat, first guess at the structure, which DFT may not use (8 atoms): 10 s on 4 vCPUs (AMD EPYC).", "r²SCAN single point, 10 runs (8 atoms): from 7 s (507 k-points, light settings) to 26 s (507 k-points, spin-polarised, light settings) on 4 vCPUs (Intel Xeon), summing to 2.8 min.", "r²SCAN single point, 6 runs (16 atoms, spin-polarised): from 7 s to 21 s (both of those: 294 k-points, light settings) on 16 vCPUs, summing to 88 s.", "r²SCAN relaxation, 4 runs (spin-polarised): from 8 s (8 atoms, 588 k-points, 8 steps) to 64 s (16 atoms, 504 k-points, 5 steps) on 16 vCPUs, summing to 95 s.", "r²SCAN single point with band energies (16 atoms, 504 k-points, bands at 242 k-points, spin-polarised): 31 s on 16 vCPUs (AMD EPYC).", "Together these used 69 vCPU-minutes."]}}